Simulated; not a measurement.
{"formula": "BaGa2Ge2O8", "space_group": "P2_1/c", "property": "the electronic and static permittivities, Born charges and optical vibrations at Γ", "method": {"name": "the dielectric response, starting from the crystal as relaxed in HSE06+D3", "program": "our DFT code", "run_in": "HSE06+D3", "as_run": ["Our DFT code calculated the response to a field and the vibrations at Γ by perturbation theory in HSE06+D3, for the relaxed crystal. The force constants come from a coarser k-mesh than usual, and are corrected by the change that r²SCAN shows between the two."], "by_quantity": ["birefringence: HSE06+D3, of the electrons alone, at long wavelengths; in size", "refractive index: HSE06+D3, of the electrons alone, at long wavelengths"], "in_general": "Perturbation theory gives the electronic permittivity and, except in most magnets, the Born charges. Where it can't take the ground state's functional, another stands in. Harmonic vibrations give the ions' part. Against measurements, r²SCAN's electronic permittivity was typically 5% off (HSE06's 2%), at worst 31% high or 66% low, and the top frequency 3%. Across 120 crystals, r²SCAN's static permittivity was typically 4% off below 20, and 21% above. Our DFT code gives the electrons' response and force constants. A repeat uses VASP. Our own scripts take slopes where runs give only forces or Berry phases, impose symmetry and sum rules, find the modes, and apply Gonze and Lee's formulas."}, "notes": ["Our DFT code calculated the response to a field and the vibrations at Γ by perturbation theory in HSE06+D3, for the relaxed crystal. The force constants come from a coarser k-mesh than usual, and are corrected by the change that r²SCAN shows between the two."], "values": {"electronic_permittivity": 2.77, "static_permittivity": 7.0, "refractive_index": 1.664, "birefringence": 0.022, "lowest_optical_vibration_at_Γ_in_cm⁻¹": 53, "highest_vibration_at_Γ_without_the_longitudinal_shift_in_cm⁻¹": 902, "highest_vibration_at_Γ_with_the_longitudinal_shift_in_cm⁻¹": 920}, "structure": {"cell": {"a": 8.762, "b": 9.892, "c": 9.257, "beta": 90.35}, "sites": [["Ba", "4e", 0.2499, 0.0879, 0.1132], ["Ga", "4e", 0.0717, 0.6929, 0.0585], ["Ga", "4e", 0.4321, 0.0784, 0.7316], ["Ge", "4e", 0.0634, 0.0819, 0.7381], ["Ge", "4e", 0.438, 0.6971, 0.0619], ["O", "4e", 0.0049, 0.0785, 0.3032], ["O", "4e", 0.0602, 0.6321, 0.6237], ["O", "4e", 0.0653, 0.191, 0.5919], ["O", "4e", 0.2445, 0.0846, 0.8185], ["O", "4e", 0.261, 0.6438, 0.0015], ["O", "4e", 0.428, 0.1904, 0.5766], ["O", "4e", 0.4395, 0.635, 0.6216], ["O", "4e", 0.4942, 0.0912, 0.3]], "relaxed_in": "HSE06+D3", "starting_structure": "a measured one from the Crystallography Open Database"}, "notes_on_the_results": {"notes": ["Electronic permittivity ε∞, with the ions held: 2.80 along b, and from 2.73 to 2.78 in the plane of a and c, with a mean of 2.77. Well below the gap and above the vibrations, the mean gives a refractive index of 1.664, and the birefringence is 0.022.", "Born charges in e, as means over directions, with their range over an element's sites: Ba +2.72, Ga +2.76 to +2.82, Ge +3.13 to +3.19, O −1.87 to −1.72.", "Static permittivity, with the ions free and the cell held: 6.88 along b, and from 6.97 to 7.04 in the plane of a and c, with a mean of 6.96. Of the 4.19 that the ions add to the mean, 0.35 comes from the vibration at 106 cm⁻¹ (kinetic energy 55% Ba, 17% Ge, 15% Ga and 14% O). The lowest vibration that adds 0.1 or more is at 53 cm⁻¹ (39% O, 28% Ge and 27% Ga), and adds 0.20. The polar vibrations' mean frequency, weighted by what each adds and taken over inverse squares, is 133 cm⁻¹.", "Optical vibrations at Γ, without the longitudinal shift, run from 53 to 902 cm⁻¹, and number 153. The lowest one's kinetic energy is 39% O, 28% Ge and 27% Ga, and the highest one's 91% O. With the field that a long polar wave brings, the highest frequency in any direction is 920 cm⁻¹."]}, "run_times": {"this_calculation": ["Our DFT code, HSE06+D3 DFPT Γ-point phonons with their ground state (52 atoms, 4 k-points): 15 min on 32 vCPUs (Intel Xeon).", "Our DFT code, r²SCAN DFPT Γ-point phonons with their ground state, 2 runs (52 atoms): 64 s (4 k-points) and 9.1 min (16 k-points) on 16 vCPUs.", "Our DFT code, HSE06 single point (52 atoms, 4 k-points): 34 s on 16 vCPUs (Intel Xeon).", "Our DFT code, HSE06 DFPT permittivity and Born charges with their ground state (52 atoms, 4 k-points): 13 min on 32 vCPUs (AMD EPYC).", "Together these used 18 vCPU-hours."]}}